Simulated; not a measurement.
{"formula": "YAc2MoO6", "space_group": "P2_1/c", "property": "magnetic ground state among collinear orders", "method": {"name": "r²SCAN+U (U = 2.7 eV on Mo)", "program": "dft", "known_error": "On oxides and halides with a U in our tests, it told rightly whether a magnet has a net moment or is an antiferromagnet in 158 of 184, missed measured ordered moments by 0.3 μB on average, and gave an order to 10 of 11 that really have none."}, "notes": ["The moments are spins alone, and a site's is that within a sphere whose radius is about 0.4 of its atom's shortest bond. That holds only a third to three quarters of a 4d or 5d ion's spin.", "A label such as O2 counts that element's sites, in the structure's order.", "The values with spin–orbit coupling rest on a further run, with no atom moved and the spins started along c. All the others leave it out.", "The gap in r²SCAN+U may be too narrow, but a U on Mo or W can also open a gap in a crystal that is really a metal."], "caution": "Some of these results are doubtful; see the notes after them.", "structure": {"cell": {"a": 5.915, "b": 6.042, "c": 10.266, "beta": 124.92}, "sites": [["Y", "2a", 0, 0, 0], ["Ac", "4e", 0.2618, 0.0449, 0.7505], ["Mo", "2d", 0.5, 0, 0.5], ["O", "4e", 0.1574, 0.0361, 0.256], ["O", "4e", 0.2633, 0.7006, 0.0531], ["O", "4e", 0.3545, 0.2097, 0.0521]], "relaxed_in": "r²SCAN+U (U = 2.7 eV on Mo)", "starting_structure": "a calculated one from the Alexandria database"}, "values": {"magnetic_order": "antiferromagnetic", "kind_of_order_is_decided_in_this_method": true, "net_moment_μB_per_formula_unit": 0.0, "site_moments_μB": {"Mo": [1.76, -1.76], "O2": [0.03, -0.03]}, "with_spin_orbit": {"sizes_of_spin_moments_μB": {"Mo": 1.75}}, "without_it_on_the_same_k_points": {"sizes_of_spin_moments_μB": {"Mo": 1.76}}, "list_of_orders": [{"order": "the ground state's order (spins opposed in none of the Mo–Mo pairs at 5.92 Å, all at 5.96 Å and none at 6.04 Å)", "energy_meV_per_magnetic_atom": -3.8}, {"order": "spins opposed in none of the Mo–Mo pairs at 5.92 Å, half at 5.96 Å and all at 6.04 Å", "energy_meV_per_magnetic_atom": -3.7}, {"order": "spins opposed in all of the Mo–Mo pairs at 5.92 Å, half at 5.96 Å and all at 6.04 Å", "energy_meV_per_magnetic_atom": -3.7}, {"order": "spins opposed in all of the Mo–Mo pairs at 5.92 Å, all at 5.96 Å and none at 6.04 Å", "energy_meV_per_magnetic_atom": -3.0}, {"order": "parallel spins", "energy_meV_per_magnetic_atom": 0}]}, "ground_state": {"method": "r²SCAN+U", "program": "dft", "energy_above_hull_meV_per_atom": 11}, "notes_on_the_results": {"notes": ["By their coarse meshes of k-points, the list's energies can be several meV off.", "Spins are parallel out to 5.92 Å, and opposed in all of the Mo–Mo pairs at 5.96 Å and in all at 5.97 Å. The spins form alternating (001) layers, 4.2 Å apart.", "This is the lowest state found from nine collinear starts. The list's distances and energies, per Mo, are from rougher runs with fewer k-points, on the structure relaxed from parallel spins. With the full k-points, and relaxed only where that promised a gain, this state lies 3.8 meV per Mo below parallel spins. Relaxing this order promised next to no gain, so its structure is the one to which the parallel start relaxed. The list leaves out further states, from −2.7 up."]}}